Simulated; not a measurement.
{"formula": "TbCrO3", "space_group": "Pnma", "property": "electric field gradients and quadrupole couplings", "method": {"name": "r²SCAN+U (U = 1 eV on Cr)", "program": "our DFT code", "known_error": "In our tests on 74 crystals, none a known magnet or with a U, 83 quadrupole couplings lay typically 10% from the measured ones, but small ones can be far off, and in four salts with nearly degenerate d orbitals Fe's Mössbauer splittings were mostly 1.6 to 3 times too large."}, "notes": ["The gradients are for atoms at rest. Vzz is the tensor's principal value of largest size. A coupling is the size of eQVzz/h, for the isotope's tabulated quadrupole moment Q (Stone, IAEA, INDC(NDS)-0833, 2021). A site's number counts its element's sites in the structure's order.", "The gradients are those of the magnetic state, whose order, uneven filling of the orbitals or slight distortion can give a site a gradient or an asymmetry that the structure's symmetry forbids. Where it makes a site's atoms differ, the largest is given. An NQR line leaves out the hyperfine field of that order, which would split it.", "Any hyperfine field from the 4f moments of Tb is left out.", "The remaining notes are on the crystal's structure and ground state.", "Tb is calculated as trivalent, with its 4f electrons held in the core, so their moment and levels are left out. Its PAW file is pslibrary's, regenerated with an added f projector that was set by agreement with VASP.", "Tb's filled 4f level can really lie above the anions' bands, and narrow the gap greatly.", "In our tests on oxides, the gap in r²SCAN with a U missed measured ones by 0.5 eV on average, and was about as often too wide as too narrow.", "r²SCAN+U can choose the wrong magnetic order, or give one to a crystal that really has none."], "structure": {"cell": {"a": 5.535, "b": 7.563, "c": 5.259}, "sites": [["Tb", "4c", 0.0659, 0.25, 0.4825], ["Cr", "4a", 0, 0, 0], ["O", "4c", 0.4669, 0.25, 0.6031], ["O", "8d", 0.1996, 0.553, 0.6953]], "relaxed_in": "r²SCAN+U (U = 1 eV on Cr)", "starting_structure": "a calculated one from the Materials Project"}, "values": {"sites": {"Tb": {"Vzz_1e21_V_per_m2": null}, "Cr": {"Vzz_1e21_V_per_m2": 0.84, "asymmetry": 0.77, "isotope": "53Cr", "quadrupole_coupling_size_MHz": 3.05, "highest_NQR_line_MHz": 1.67}, "O1": {"Vzz_1e21_V_per_m2": 4.79, "asymmetry": 0.22, "Vzz_axis": "along b", "isotope": "17O", "quadrupole_coupling_size_MHz": 2.96, "highest_NQR_line_MHz": 0.881}, "O2": {"Vzz_1e21_V_per_m2": 4.82, "asymmetry": 0.45, "Vzz_axis": "at 18° to its shortest bond (to Cr)", "isotope": "17O", "quadrupole_coupling_size_MHz": 2.98, "highest_NQR_line_MHz": 0.863}}}, "ground_state": {"method": "r²SCAN+U", "program": "our DFT code", "energy_above_hull_meV_per_atom": 0, "magnetic_order_without_4f_moments": "antiferromagnetic"}, "notes_on_the_results": {"notes": ["In 10²¹ V/m², Vzz comes out as −14.3 (asymmetry 0.20) at Tb. That isn't given as a value, since the 4f electrons are frozen as a round shell, which leaves out their own gradient.", "By Löwdin's projections, O1's p orbital along the axis of Vzz holds 1.61 electrons, and the two across it 1.71 each on average; O2's p orbital along the axis of Vzz holds 1.61 electrons, and the two across it 1.71 each on average. These counts move charge from anions to cations, so they compare only between sites with like neighbours, and to about 0.03 electron. In our tests an imbalance of under 0.2 electron followed the gradient poorly."]}, "run_times": {"this_property": ["Our DFT code, r²SCAN+U single point with electric field gradients (20 atoms, 200 k-points, spin-polarised): 25 s on 16 vCPUs (AMD EPYC).", "Our DFT code, r²SCAN+U single point (20 atoms, 200 k-points, spin-polarised): 41 s on 16 vCPUs (AMD EPYC).", "Together these used 18 vCPU-minutes."]}}